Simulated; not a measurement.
{"formula": "UB4", "space_group": "P4/mbm", "property": "relaxed structure and ground state", "method": {"name": "PBE+D3", "program": "dft", "in_general": "The crystal is relaxed with density functional theory in a plane-wave PAW code, using PBE+D3, with spin. That is PBE, a GGA functional, with the D3(BJ) correction for dispersion forces. DFT starts from a learned potential's guess (PET-MAD or PET-OMat) where that lies near the starting structure, and from the starting structure too where the guess goes far. A few collinear magnetic orders are tried wherever a moment survives, and the relaxation keeps the starting symmetry unless such an order lowers it. All this is at 0 K, for perfectly ordered crystals, without zero-point energy, spin–orbit coupling or a Hubbard U.", "caveats": ["The moments on uranium are the spins alone, without the orbital moment, which opposes the spin and is usually as large or larger. The real moments on uranium, and their order, may be quite different, and in many such metals they vanish.", "Spin–orbit coupling, which is left out, splits the 5f bands of uranium, and DFT can miss strong correlation in them, so the real states at the Fermi level may be quite different."]}, "notes": ["The moments on uranium are the spins alone, without the orbital moment, which opposes the spin and is usually as large or larger. The real moments on uranium, and their order, may be quite different, and in many such metals they vanish.", "Uranium has no stable isotope, so this crystal is radioactive."], "values": {"volume_Å3_per_atom": 9.5, "density_g_per_cm3": 9.83, "formation_energy_eV_per_atom": -0.517, "band_gap_eV": 0.0, "magnetic_order": "antiferromagnetic", "net_spin_moment_μB_per_formula_unit": 0.0, "largest_atomic_spin_moment_μB": 0.69}, "structure": {"cell": {"a": 6.965, "c": 3.916}, "sites": [["U", "4g", 0.1898, 0.6898, 0], ["B", "4e", 0, 0, 0.2002], ["B", "4h", 0.4132, 0.9132, 0.5], ["B", "8j", 0.0389, 0.1793, 0.5]], "relaxed_in": "PBE+D3", "starting_structure": "a measured one from the Crystallography Open Database", "before_relaxation": {"space_group": "P4/mbm", "cell": {"a": 7.08, "c": 3.978}, "sites": [["U", "4g", 0.19, 0.69, 0], ["B", "4e", 0, 0, 0.213], ["B", "4h", 0.414, 0.914, 0.5], ["B", "8j", 0.042, 0.174, 0.5]]}}, "measured": ["Measured at an unlisted temperature: a = 7.080 Å and c = 3.978 Å (Blum and Bertaut, Acta Crystallographica, 1954; COD 1008113). The relaxed volume is 4.7% smaller. In the measured cell, the relaxed fractional coordinates put every atom within 0.06 Å of its measured place."], "notes_on_the_results": {"notes": ["Relaxed UB₄: space group P4/mbm, 20 atoms in the primitive cell, 9.50 Å³ per atom, 9.83 g/cm³", "Neighbours: U has 18 B at 2.65 to 2.95 Å and 5 U (4 at 3.58 and 1 at 3.74 Å). B1 has 5 B (1 at 1.57 and 4 at 1.74 Å) and 4 U at 2.65 Å. B2 has 3 B (2 at 1.66 and 1 at 1.71 Å) and 6 U (4 at 2.84 and 2 at 2.95 Å). B3 has 5 B (1 at 1.66, 2 at 1.74 and 2 at 1.81 Å) and 4 U (2 at 2.68 and 2 at 2.72 Å).", "Formation energy: −0.517 eV per atom, from α-U (space group Cmcm) and α-rhombohedral B (space group R-3m).", "Magnetism: undecided, since the lowest states are too close to rank with confidence. The results here are for one of them, which is antiferromagnetic, with no net moment. Spins are opposed in half of the U–U pairs at 3.58 Å and in none at 3.74 Å. The spins form alternating (110) layers, 1.2 to 1.9 Å apart. The moments within atomic spheres, whose radii are about 0.4 of each atom's shortest bond and so grow with it, are U ±0.69 and ±0.57 μB. A first search missed these moments, which only some starts reach. DFT often gives such a metal moments that the real one lacks, so these may not be real.", "This is the lowest state found from 13 collinear starts. On the structure relaxed from parallel spins, rougher runs with fewer k-points give the states these energies in meV per U, by the share of U–U pairs that are opposed: this order (half at 3.58 Å, none at 3.74 Å and none at 3.92 Å), −2.7; half at 3.58 Å, all at 3.74 Å and none at 3.92 Å (0.3 μB on U), −0.2; all at 3.74 Å and none at 3.92 Å (0.3 μB on only half of the U), −0.1; no moments, 0. With the full k-points, and relaxed only where that promised a gain, this state lies 3.4 meV per U below the state without moments. Relaxing this order promised next to no gain, so its structure is the one to which the parallel start relaxed. The list leaves out further states, from 0.0 up.", "Band gap (PBE+D3): none, so it is a metal. The density of states at the Fermi level, averaged over about 0.1 eV, is 0.64 per eV per atom. Spin–orbit coupling, which is left out, splits the 5f bands of uranium, and DFT can miss strong correlation in them, so the real states at the Fermi level may be quite different."]}, "run_times": {"this_calculation": ["PBE+D3 single point, 11 runs (20 atoms): from 7 s (192 k-points, light settings) to 2.4 min (160 k-points, spin-polarised, light settings) on 4 vCPUs (Intel Xeon), summing to 9.2 min.", "PBE+D3 single point, 9 runs (spin-polarised): from 16 s (40 atoms, 96 k-points, light settings) to 76 s (20 atoms, 504 k-points) on 16 vCPUs, summing to 4.7 min.", "PBE+D3 relaxation, 4 runs (20 atoms, 192 k-points, spin-polarised): from 12 s (2 steps) to 66 s (6 steps) on 16 vCPUs, summing to 2.7 min.", "PBE+D3 single point with band energies (40 atoms, 252 k-points, bands at 138 k-points, spin-polarised): 1.8 min on 16 vCPUs (AMD EPYC).", "s-dftd3, D3 dispersion energies at several volumes (20 atoms): 1 s on 4 vCPUs (AMD EPYC).", "Together these used 3.1 vCPU-hours."]}}